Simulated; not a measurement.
{"film": "amorphous In–Ga–Zn oxide (In:Ga:Zn = 10:1:1)", "defect": "an oxygen vacancy", "method": "Plane-wave PAW DFT in VASP 6.6.1, with the potentials In_d, Ga_d_GW, Zn, O and H, at 450 eV, in a periodic amorphous cell of about 72 metal atoms, made self-consistent at the one k-point (¼, ¼, ¼). Each run begins with a rough one in PBEsol, which in a charged cell gives a BRMIX warning, as it starts from neutral atoms. Every run is a single point at a structure that r²SCAN relaxed in our DFT code, in a cell that a learned potential had quenched. A defect's structure is a minimum from a search about one site. It needn't be the lowest there, nor its charge the stable one. The cell has one defect for about 100 O, and a uniform background cancels any charge. Its O are matched to the perfect film's by the least movement, which also names any vacant site, and a distance from the defect is from the nearest of that site and its H. The O K edge is the absorption of X-rays by one O's 1s electron, in the dipole approximation, as the mean of three polarisations. The cell is made self-consistent, without spin, with a whole 1s electron or half of one taken from that O and from the cell, in the meta-GGA r²SCAN or LAK. With that density held, the empty levels are found at four special k-points. A line's energy is its level, plus the cost in total energy of the whole hole in the same functional, plus one constant for each method, which puts crystalline ZnO's highest peak at 537.6 eV, the median of seven published spectra, which span 1.1 eV. Lines are Gaussians, 1 eV wide at half height, and there are no vibrations or excitations of a second electron. Everything is for 528 to 548 eV. The edge is where the cross-section first reaches 0.25 Mb, the mean energy is weighted by it, and a peak is a maximum that stands out by 3% of the highest. An initial-state shift is the depth of r²SCAN's 1s level with no hole, less the mean in the perfect cell. For that, the levels of the half of the atoms that lie furthest from the defect are aligned with the perfect cell's. The O is the hydroxyl's, or at a vacancy the one within 4 Å whose level the vacancy changes most, up or down. It's compared with the O at the same site of the perfect film. A film's spectrum would be the mean over all its O. In, Ga and Zn count as bonded to O within 2.65, 2.35 and 2.5 Å, and to H within 2.45, 2.2 and 2.25, and H to O within 1.3.", "film's_making": "The film is modelled by 7 cubic, periodic and stoichiometric cells of 177 atoms, with no surface and no hydrogen of their own. A learned potential cooled each from a melt, at 30 K/ps from 1,900 to 700 K, at no pressure. Most compositions were cooled more slowly, but those like this one then tend to crystallise. 1 more of this film's cells was dropped for beginning to crystallise. r²SCAN relaxed the cells to zero pressure, though a cube keeps a shear stress of about 1 GPa, and aged them: it put a vacancy (neutral, and +2) or a proton at each O, or a hydride beside each metal atom, relaxed, undid that and relaxed again, and kept any form that was over 0.04 eV lower with no O–O or metal–metal bond. A wider search can still find lower ones. A sputtered or ALD film isn't made so, and its structure may differ.", "known_errors": "At three sites in r²SCAN with a whole hole, a 3×3×3 mesh in place of the four k-points changed the cross-section by 1% on average, and moved the edge and peaks by at most 0.1 eV, though a faint peak can come or go. No larger cell was tried, and no second code has repeated a spectrum.", "lab_check": "Six measured peaks of crystalline β-Ga₂O₃, In₂O₃ and Mg(OH)₂ were compared with our nearest ones. On the scale that we had fixed beforehand, from the highest peaks of ZnO and MgO, r²SCAN's with a whole hole were 1.0 eV off on average, or 30% of the peaks' spacing, which misses our bar of 15%. That matched different peaks of MgO, so after seeing the spectra we set the scale here on ZnO alone. On it the miss is 0.5 eV (15%) with a whole hole in either functional, which is no fresh test. Half a hole does as well on the oxides, but gives no separate first peak in the hydroxide. The heights weren't checked, and we found no measured spectrum of a film like these or of a defect.", "series": "O K edges: oxygen vacancies in amorphous In–Ga–Zn oxide (In:Ga:Zn = 10:1:1)", "cell": {"name": "cell 5, site 78", "atoms_with_no_defect": "In60 Ga6 Zn6 O105", "side_Å": 13.35, "film's_density_g/cm³": 6.57}, "charge": "0", "metals_about_the_vacant_site_in_the_perfect_film": "In2GaZn", "atoms_within_4_Å_of_the_defect_or_described_below,_by_their_numbers_in_this_cell,_xyz_in_Å": "the vacant site: 0.00 0.00 0.00; In 34: 0.75 1.07 -0.52; Ga 65: -1.34 0.13 1.02; O 77: 0.32 0.18 -2.41; In 23: -0.62 -1.51 -1.84; Zn 67: 2.12 -1.50 0.24; O 110: 0.58 -2.57 -0.46; O 99: 2.68 0.21 -0.22; O 125: -1.60 -1.65 1.51; O 167: -2.84 1.02 0.18; O 137: -0.11 2.79 -1.51; O 162: -1.50 1.07 2.60; O 114: 1.72 2.80 0.45; O 160: -2.58 -1.71 -1.24; O 107: 1.81 -1.96 2.09; In 59: 0.02 -3.07 1.75; In 51: -2.16 2.70 -1.19; O 138: 2.18 1.15 2.73; In 53: 0.31 1.30 3.59", "about_this_form": ["In r²SCAN this form's highest filled level lies 0.3 to 0.7 eV under the conduction edge. "], "O": "atom 99", "is": "the most changed O within 4 Å", "neighbours_(and_how_many_O_each_metal_has)": "Zn at 1.86 Å (4 O), In at 2.08 Å (6 O), In at 2.14 Å (4 O)", "from_the_defect_Å": 2.7, "in_the_perfect_film": "Zn at 1.94 Å (5 O), In at 2.17 Å (6 O), In at 2.18 Å (6 O), In at 2.38 Å (6 O)", "moved_from_there_Å": 0.34, "initial-state_shift_in_r²SCAN_eV": -0.37, "of_which_the_change_from_the_perfect_film_eV": -0.5, "absorption_in_the_perfect_film": {"cross-section_in_Mb_at_every_0.5_eV_from_528_eV": {"r²SCAN, whole hole": "0.00 0.00 0.00 0.00 0.01 0.03 0.10 0.22 0.36 0.59 0.86 0.91 0.76 0.75 0.92 1.01 1.03 0.91 0.71 0.66 0.68 0.74 0.67 0.52 0.43 0.43 0.42 0.36 0.31 0.29 0.28 0.29 0.28 0.28 0.30 0.30 0.30 0.33 0.35 0.36 0.36", "r²SCAN, half a hole": "0.00 0.00 0.00 0.01 0.03 0.08 0.16 0.25 0.39 0.62 0.82 0.84 0.75 0.83 1.02 1.11 1.08 1.01 1.00 0.93 0.91 0.97 0.90 0.70 0.59 0.58 0.53 0.44 0.39 0.37 0.37 0.35 0.33 0.34 0.34 0.33 0.35 0.38 0.40 0.40 0.39", "LAK, whole hole": "0.00 0.00 0.00 0.00 0.01 0.04 0.11 0.22 0.36 0.58 0.81 0.88 0.76 0.76 0.92 1.01 1.03 0.88 0.68 0.62 0.63 0.70 0.65 0.51 0.41 0.40 0.41 0.35 0.30 0.28 0.28 0.29 0.28 0.27 0.28 0.29 0.30 0.33 0.35 0.36 0.36"}, "peaks_in_eV_(and_Mb)": {"r²SCAN, whole hole": "533.3 (0.92), 535.9 (1.03), 538.5 (0.74)", "r²SCAN, half a hole": "533.3 (0.86), 535.5 (1.11), 538.5 (0.97)", "LAK, whole hole": "533.4 (0.88), 535.9 (1.04), 538.6 (0.70)"}, "edge_eV": {"r²SCAN, whole hole": 531.63, "r²SCAN, half a hole": 531.5, "LAK, whole hole": 531.61}, "mean_energy_eV": {"r²SCAN, whole hole": 538.1, "r²SCAN, half a hole": 538.26, "LAK, whole hole": 538.08}}, "absorption_with_the_defect": {"cross-section_in_Mb_at_every_0.5_eV_from_528_eV": {"r²SCAN, whole hole": "0.00 0.00 0.00 0.01 0.04 0.10 0.19 0.28 0.47 0.77 0.93 0.79 0.63 0.70 0.83 0.83 0.73 0.64 0.60 0.58 0.61 0.60 0.59 0.57 0.52 0.46 0.39 0.35 0.34 0.36 0.35 0.33 0.34 0.37 0.39 0.41 0.41 0.43 0.44 0.44 0.44", "r²SCAN, half a hole": "0.00 0.00 0.02 0.04 0.09 0.16 0.22 0.31 0.50 0.75 0.96 0.88 0.72 0.77 0.93 0.94 0.85 0.80 0.74 0.74 0.72 0.72 0.76 0.75 0.68 0.56 0.47 0.43 0.44 0.43 0.40 0.38 0.40 0.42 0.44 0.45 0.47 0.49 0.49 0.49 0.50", "LAK, whole hole": "0.00 0.00 0.00 0.01 0.04 0.11 0.19 0.27 0.47 0.76 0.91 0.78 0.64 0.72 0.83 0.81 0.71 0.61 0.57 0.57 0.60 0.58 0.56 0.54 0.49 0.43 0.37 0.33 0.33 0.35 0.34 0.32 0.33 0.36 0.39 0.41 0.41 0.43 0.43 0.43 0.44"}, "peaks_in_eV_(and_Mb)": {"r²SCAN, whole hole": "533.0 (0.93), 535.2 (0.85), 538.1 (0.62)", "r²SCAN, half a hole": "533.1 (0.97), 535.2 (0.95), 539.2 (0.77)", "LAK, whole hole": "533.0 (0.91), 535.1 (0.83)"}, "edge_eV": {"r²SCAN, whole hole": 531.33, "r²SCAN, half a hole": 531.21, "LAK, whole hole": 531.37}, "mean_energy_eV": {"r²SCAN, whole hole": 538.45, "r²SCAN, half a hole": 538.49, "LAK, whole hole": 538.43}}, "change_from_the_perfect_film_eV": {"edge": {"r²SCAN, whole hole": -0.3, "r²SCAN, half a hole": -0.29, "LAK, whole hole": -0.24}, "mean energy": {"r²SCAN, whole hole": 0.35, "r²SCAN, half a hole": 0.23, "LAK, whole hole": 0.34}}, "run_times": ["r²SCAN ground state, with core levels and field gradients, in VASP, 2 runs (176 to 177 atoms): 613 to 831 s each on 16 vCPUs (AMD EPYC, Intel Xeon).", "r²SCAN single point with a core hole, and its absorption at that density, in VASP, 2 runs (176 to 177 atoms): 2,564 to 2,881 s each on 16 vCPUs (AMD EPYC).", "r²SCAN single point with half a core hole, and its absorption at that density, in VASP, 2 runs (176 to 177 atoms): 1,498 to 2,032 s each on 16 vCPUs (AMD EPYC, Intel Xeon).", "LAK single point with a core hole, and its absorption at that density, in VASP, 2 runs (176 to 177 atoms): 2,382 to 2,920 s each on 16 vCPUs (Intel Xeon).", "LAK ground state, with core levels and field gradients, in VASP, 2 runs (176 to 177 atoms): 687 to 804 s each on 16 vCPUs (Intel Xeon)."]}